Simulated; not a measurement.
{"formula": "Fe3Ni4Pt", "space_group": "Pmma", "property": "relaxed structure and formation energy", "method": {"name": "r²SCAN", "program": "dft", "known_error": "On magnetic metals in our tests, it missed measured formation enthalpies by 0.08 eV per atom and volumes by 2% on average. Its competing phases and elements may have used any of our builds. Put on one zero, their energies agreed within 0.13 meV per atom in nine of ten, but about one magnetic run in fifty ended in another state."}, "notes": ["A learned potential took the relaxation's first steps, and DFT finished it. No distortion of lower symmetry was looked for, except any that an order of spins or orbitals brings, so the crystal may be unstable against one.", "The values with spin–orbit coupling rest on a further run, with no atom moved and the spins started along c. All the others leave it out.", "The hull is built from a list of measured and predicted phases of these elements, in the same method. Most of those were relaxed by a learned potential and then loosely by DFT, which in a few left the potential's cell as it was.", "In our tests the cohesive energies of 22 transition metals missed by 0.4 eV per atom on average, and a compound carries its elements' errors in proportion.", "The states at the Fermi level are averaged over about 0.1 eV.", "A label such as Fe1 counts that element's sites, in the structure's order.", "The formation energy is relative to ferromagnetic bcc Fe, ferromagnetic fcc Ni and fcc Pt.", "Our list of phases has no other structure of this formula, so none was compared.", "r²SCAN puts the magnetic metals Cr, Fe and Co too low in energy beside many of their compounds, so one that has been made can seem unstable, most of all where that element is among its competing phases. In our tests, the formation energies of CoSb, Co₂P, Zr₂Co, HfCo₂, FeGe, FeSi and Cr₃Si lay about 0.1 to 0.2 eV per atom above measured ones, but those of Pt's alloys with Cr or Fe (CrPt₃, FePt, FePt₃ and Fe₃Pt) lay about as far below.", "r²SCAN can give a metal moments that are too large, or that the real one lacks, and can choose the wrong order."], "values": {"formation_energy_eV_per_atom": -0.137, "energy_above_hull_meV_per_atom": 51, "cohesive_energy_eV_per_atom": 4.92, "band_gap_eV": 0.0, "states_at_fermi_level_per_eV_per_atom": 0.52, "unenhanced_sommerfeld_coefficient_mJ_per_K2_per_mol_of_atoms": 1.23, "density_g_per_cm3": 10.59, "volume_Å3_per_atom": 11.71, "magnetic_order": "ferromagnetic", "kind_of_order_is_decided_in_this_method": true, "net_moment_μB_per_formula_unit": 12.02, "formation_energy_with_spin_orbit_eV_per_atom": -0.135, "band_gap_with_spin_orbit_eV": 0.0, "states_at_fermi_level_with_spin_orbit_per_eV_per_atom": 0.53, "dimensions_of_bonding": 3, "is_polar": false, "nearest_neighbours_Å": {"Ni–Ni": 2.48, "Fe–Ni": 2.5, "Fe–Pt": 2.56}, "neighbours": {"Fe1": "8 Ni (4 at 2.53 and 4 at 2.56 Å), 2 Fe at 2.55 Å and 2 Pt at 2.56 Å [cuboctahedron]", "Fe2": "8 Ni (2 at 2.51, 4 at 2.52 and 2 at 2.59 Å) and 4 Fe (2 at 2.55 and 2 at 2.56 Å) [anticuboctahedron]", "Fe3": "8 Ni (2 at 2.50, 4 at 2.56 and 2 at 2.60 Å), 2 Fe at 2.56 Å and 2 Pt at 2.56 Å [anticuboctahedron]", "Ni1": "4 Ni (1 at 2.48, 2 at 2.52 and 1 at 2.64 Å), 6 Fe (2 at 2.52, 2 at 2.53 and 2 at 2.56 Å) and 2 Pt at 2.57 Å [cuboctahedron]", "Ni2": "6 Fe at 2.50 to 2.60 Å, 4 Ni (2 at 2.52, 1 at 2.55 and 1 at 2.57 Å) and 2 Pt at 2.56 Å [anticuboctahedron]", "Pt": "4 Fe at 2.56 Å and 8 Ni (4 at 2.56 and 4 at 2.57 Å) [cuboctahedron]"}, "lowest_mixture_of_other_formulas": [{"formula": "FeNi3", "space_group": "Pm-3m", "share_of_atoms": 0.5, "formation_energy_eV_per_atom": -0.13, "structure_is_from": "the Materials Project"}, {"formula": "Fe2NiPt", "space_group": "P4/mmm", "share_of_atoms": 0.5, "formation_energy_eV_per_atom": -0.246, "structure_is_from": "Alexandria"}], "energy_above_that_mixture_meV_per_atom": 51}, "structure": {"cell": {"a": 8.305, "b": 5.112, "c": 4.414}, "sites": [["Fe", "2a", 0, 0, 0], ["Fe", "2e", 0.25, 0, 0.3352], ["Fe", "2f", 0.25, 0.5, 0.338], ["Ni", "4h", 0, 0.2421, 0.5], ["Ni", "4k", 0.25, 0.249, 0.8248], ["Pt", "2b", 0, 0.5, 0]], "relaxed_in": "r²SCAN", "before_relaxation": {"source": "a calculated one from the Alexandria database", "space_group": "Pmma", "cell": {"a": 8.334, "b": 5.139, "c": 4.458}, "sites": [["Fe", "2a", 0, 0, 0], ["Fe", "2e", 0.25, 0, 0.3315], ["Fe", "2f", 0.25, 0.5, 0.3388], ["Ni", "4h", 0, 0.2423, 0.5], ["Ni", "4k", 0.25, 0.2471, 0.8248], ["Pt", "2b", 0, 0.5, 0]]}}, "run_times": {"relaxation_and_ground_state": ["The learned potential PET-OMat, first guess at the structure, which DFT may not use (16 atoms): 12 s on 4 vCPUs (AMD EPYC).", "r²SCAN single point, 2 runs (16 atoms): 27 s (180 k-points, light settings) and 32 s (48 k-points, spin-polarised) on 4 vCPUs (Intel Xeon).", "r²SCAN single point, 29 runs (spin-polarised): from 7 s (16 atoms, 180 k-points, light settings) to 2.5 min (32 atoms, 240 k-points) on 16 vCPUs, summing to 21 min.", "r²SCAN relaxation, 4 runs (spin-polarised): from 35 s (16 atoms, 216 k-points, 4 steps) to 2.9 min (32 atoms, 108 k-points, 6 steps) on 16 vCPUs (Intel Xeon), summing to 6.7 min.", "r²SCAN single point with band energies (16 atoms, 448 k-points, bands at 240 k-points, spin-polarised): 87 s on 16 vCPUs (Intel Xeon).", "r²SCAN single point with density of states (16 atoms, 108 k-points, 864-point k-mesh for the density of states, spin-polarised): 52 s on 16 vCPUs (Intel Xeon).", "r²SCAN+SOC single point with density of states (16 atoms, 108 k-points, 864-point k-mesh for the density of states): 2.5 min on 16 vCPUs (Intel Xeon).", "Together these used 8.7 vCPU-hours."]}}